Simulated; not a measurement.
{"formula": "ZrTiIr2Sb2", "space_group": "Pm", "property": "electric field gradients and quadrupole couplings", "method": {"name": "r²SCAN", "program": "dft", "known_error": "These runs use's own PAW data, which differ from the ground state's."}, "notes": ["The gradients are for atoms at rest. Vzz is the tensor's principal value of largest size. A coupling is the size of eQVzz/h, for the isotope's tabulated quadrupole moment Q (Stone, IAEA, INDC(NDS)-0833, 2021). A site's number counts its element's sites in the structure's order.", "Spin–orbit coupling is left out, which can move the gradients at and beside Ir and Sb. In our tests it moved some heavy elements' by next to nothing, and Bi's in Bi₂Se₃ by over half.", "The remaining notes are on the crystal's structure and ground state.", "The gap in r²SCAN is typically 20 to 30% too narrow, by our tests.", "With spin–orbit coupling a gap in r²SCAN is usually too narrow, so it needn't be nearer the real one than the gap without."], "caution": "Some of these results are doubtful; see the notes after them.", "values": {"sites": {"Zr1": {"Vzz_1e21_V_per_m2": -0.59, "asymmetry": 0.99, "isotope": "91Zr", "quadrupole_coupling_size_MHz": 2.53, "highest_NQR_line_MHz": 0.671}, "Zr2": {"Vzz_1e21_V_per_m2": -0.9, "asymmetry": 0.3, "isotope": "91Zr", "quadrupole_coupling_size_MHz": 3.83, "highest_NQR_line_MHz": 1.13}, "Zr3": {"Vzz_1e21_V_per_m2": -0.95, "asymmetry": 0.5, "isotope": "91Zr", "quadrupole_coupling_size_MHz": 4.02, "highest_NQR_line_MHz": 1.16}, "Zr4": {"Vzz_1e21_V_per_m2": 0.6, "asymmetry": 0.15, "isotope": "91Zr", "quadrupole_coupling_size_MHz": 2.53, "highest_NQR_line_MHz": 0.757}, "Ti1": {"Vzz_1e21_V_per_m2": -0.29, "asymmetry": 0.1, "isotope": "49Ti", "quadrupole_coupling_size_MHz": 1.73, "highest_NQR_line_MHz": 0.37}, "Ti2": {"Vzz_1e21_V_per_m2": 0.4, "asymmetry": 0.35, "isotope": "49Ti", "quadrupole_coupling_size_MHz": 2.41, "highest_NQR_line_MHz": 0.509}, "Ti3": {"Vzz_1e21_V_per_m2": 0.32, "asymmetry": 0.42, "isotope": "49Ti", "quadrupole_coupling_size_MHz": 1.91, "highest_NQR_line_MHz": 0.403}, "Ti4": {"Vzz_1e21_V_per_m2": 0.53, "asymmetry": 0.8, "isotope": "49Ti", "quadrupole_coupling_size_MHz": 3.14, "highest_NQR_line_MHz": 0.627}, "Ir1": {"Vzz_1e21_V_per_m2": -0.95, "asymmetry": 0.31, "Vzz_axis": "along its bonds to Sb and Zr", "isotope": "191Ir", "quadrupole_coupling_size_MHz": 18.7, "highest_NQR_line_MHz": 9.49}, "Ir2": {"Vzz_1e21_V_per_m2": -5.46, "asymmetry": 0.1, "Vzz_axis": "along its bonds to Sb and Zr", "isotope": "191Ir", "quadrupole_coupling_size_MHz": 108, "highest_NQR_line_MHz": 54.0}, "Ir3": {"Vzz_1e21_V_per_m2": -7.47, "asymmetry": 0.73, "Vzz_axis": "along a", "isotope": "191Ir", "quadrupole_coupling_size_MHz": 147, "highest_NQR_line_MHz": 80.1}, "Ir4": {"Vzz_1e21_V_per_m2": -5.53, "asymmetry": 0.17, "Vzz_axis": "along its bonds to Sb and Zr", "isotope": "191Ir", "quadrupole_coupling_size_MHz": 109, "highest_NQR_line_MHz": 54.9}, "Ir5": {"Vzz_1e21_V_per_m2": -6.95, "asymmetry": 0.86, "Vzz_axis": "along b", "isotope": "191Ir", "quadrupole_coupling_size_MHz": 137, "highest_NQR_line_MHz": 76.6}, "Ir6": {"Vzz_1e21_V_per_m2": 7.31, "asymmetry": 0.16, "Vzz_axis": "along its bonds to Sb and Ti", "isotope": "191Ir", "quadrupole_coupling_size_MHz": 144, "highest_NQR_line_MHz": 72.4}, "Ir7": {"Vzz_1e21_V_per_m2": -7.2, "asymmetry": 0.82, "Vzz_axis": "along b", "isotope": "191Ir", "quadrupole_coupling_size_MHz": 142, "highest_NQR_line_MHz": 78.6}, "Ir8": {"Vzz_1e21_V_per_m2": -5.1, "asymmetry": 0.01, "Vzz_axis": "along its bonds to Sb and Zr", "isotope": "191Ir", "quadrupole_coupling_size_MHz": 101, "highest_NQR_line_MHz": 50.3}, "Sb1": {"Vzz_1e21_V_per_m2": -5.01, "asymmetry": 0.47, "isotope": "121Sb", "quadrupole_coupling_size_MHz": 65.8, "highest_NQR_line_MHz": 19.0}, "Sb2": {"Vzz_1e21_V_per_m2": -3.72, "asymmetry": 0.33, "isotope": "121Sb", "quadrupole_coupling_size_MHz": 48.8, "highest_NQR_line_MHz": 14.3}, "Sb3": {"Vzz_1e21_V_per_m2": 2.78, "asymmetry": 0.87, "isotope": "121Sb", "quadrupole_coupling_size_MHz": 36.5, "highest_NQR_line_MHz": 9.87}, "Sb4": {"Vzz_1e21_V_per_m2": 3.15, "asymmetry": 0.42, "isotope": "121Sb", "quadrupole_coupling_size_MHz": 41.4, "highest_NQR_line_MHz": 12.0}, "Sb5": {"Vzz_1e21_V_per_m2": 2.57, "asymmetry": 0.45, "isotope": "121Sb", "quadrupole_coupling_size_MHz": 33.8, "highest_NQR_line_MHz": 9.76}, "Sb6": {"Vzz_1e21_V_per_m2": 3.04, "asymmetry": 0.95, "isotope": "121Sb", "quadrupole_coupling_size_MHz": 39.9, "highest_NQR_line_MHz": 10.6}, "Sb7": {"Vzz_1e21_V_per_m2": 5.39, "asymmetry": 0.0, "isotope": "121Sb", "quadrupole_coupling_size_MHz": 70.7, "highest_NQR_line_MHz": 21.2}, "Sb8": {"Vzz_1e21_V_per_m2": 3.82, "asymmetry": 0.17, "isotope": "121Sb", "quadrupole_coupling_size_MHz": 50.2, "highest_NQR_line_MHz": 15.0}}}, "structure": {"cell": {"a": 8.819, "b": 4.411, "c": 13.226, "beta": 109.46}, "sites": [["Zr", "1a", 0, 0, 0], ["Zr", "1a", 0.2511, 0, 0.4985], ["Zr", "1a", 0.5016, 0, -0.0001], ["Zr", "1b", 0.1245, 0.5, 0.7482], ["Ti", "1a", 0.7476, 0, 0.4962], ["Ti", "1b", 0.3769, 0.5, 0.2499], ["Ti", "1b", 0.6246, 0.5, 0.7461], ["Ti", "1b", 0.8746, 0.5, 0.2501], ["Ir", "1a", 0.1871, 0, 0.8744], ["Ir", "1a", 0.441, 0, 0.3713], ["Ir", "1a", 0.6868, 0, 0.8693], ["Ir", "1a", 0.9323, 0, 0.3726], ["Ir", "1b", 0.0644, 0.5, 0.1301], ["Ir", "1b", 0.3196, 0.5, 0.6249], ["Ir", "1b", 0.5667, 0.5, 0.1292], ["Ir", "1b", 0.806, 0.5, 0.6193], ["Sb", "1a", 0.1257, 0, 0.2513], ["Sb", "1a", 0.3784, 0, 0.7487], ["Sb", "1a", 0.6266, 0, 0.2504], ["Sb", "1a", 0.8695, 0, 0.744], ["Sb", "1b", 0.2521, 0.5, 0.0035], ["Sb", "1b", 0.5017, 0.5, 0.4954], ["Sb", "1b", 0.7507, 0.5, 0.9987], ["Sb", "1b", 0.9957, 0.5, 0.4966]], "relaxed_in": "r²SCAN", "starting_structure": "a calculated one from the Open Quantum Materials Database"}, "ground_state": {"method": "r²SCAN", "program": "dft", "energy_above_hull_meV_per_atom": 12, "magnetic_order": "none"}, "notes_on_the_results": {"notes": ["By Löwdin's projections in the DFT code, Ir3's d orbitals hold 8.17 electrons, and dxy + dx²−y² − (dxz + dyz)/2 − dz² is −0.02, with z along the axis of Vzz; Ir6's d orbitals hold 8.14 electrons, and dxy + dx²−y² − (dxz + dyz)/2 − dz² is +0.01, with z along the axis of Vzz; Ir7's d orbitals hold 8.16 electrons, and dxy + dx²−y² − (dxz + dyz)/2 − dz² is −0.02, with z along the axis of Vzz. These counts move charge from anions to cations, so they compare only between sites with like neighbours, and to about 0.03 electron. A positive imbalance makes Vzz more positive, but uneven p orbitals, which aren't counted, often outweigh it.", "The gradient at Ir1, Ir2, Ir3, Ir4, Ir5, Ir6, Ir7 and Ir8 is less sure than the known error says.", "Where the asymmetry is near 1, Vzz's sign and axis say little.", "The remaining notes are on the crystal's structure and ground state.", "The ground state's band edges weren't searched for again with spin–orbit coupling, so its gap with that may be too wide."]}, "run_times": {"this_property": ["r²SCAN single point with electric field gradients (24 atoms, 72 k-points): 3.4 min on 4 vCPUs (Intel Xeon).", "r²SCAN single point (24 atoms, 72 k-points): 50 s on 16 vCPUs (AMD EPYC).", "Together these used 27 vCPU-minutes."]}}